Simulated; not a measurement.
{"formula": "Sr2MnSi2O7", "space_group": "P-42_1m", "property": "dielectric response", "method": {"name": "r²SCAN+U (U = 1.7 eV on Mn) finite displacements for the vibrations and the Born charges, by forces and Berry phases, and HSE06 perturbation theory for the electronic permittivity, at 0 K, in its magnetic order", "program": "dft", "known_error": "In our tests of this method on magnetic insulators in which HSE06 gave a value, most of them with a U, the electronic permittivity was typically 5% from the measured one (12 crystals, whose mean errors reached 10%), and the static one typically 7% (15, many measured at room temperature, whose mean errors reached 21%)."}, "notes": ["Perturbation theory here doesn't take r²SCAN with spin, so the electronic permittivity is HSE06's, on the same structure.", "The indices and the reflectance, at normal incidence, hold well below the gap and above the vibrations, and the polarisability is by Clausius and Mossotti's relation. A single permittivity is a mean over directions, and the single index and the reflectance follow from the mean electronic permittivity. The principal indices are listed lowest first, and the birefringence is their spread.", "Tensors have x along a and y in the plane of a and b, and a Born tensor is that of the atom at its site's listed position, with a row for each direction of the field. An element's sites are numbered in the structure's order.", "The listed frequencies are harmonic, at Γ and transverse, with each degenerate set given once. Stability away from Γ wasn't calculated.", "The static permittivity is for a cell that keeps its shape, so it leaves out any part from a piezoelectric strain.", "The remaining notes are on the crystal's structure and ground state.", "In our tests on oxides of divalent Mn or Ni, the gap in r²SCAN with a U was mostly too narrow, by up to 1.8 eV.", "r²SCAN+U can choose the wrong magnetic order, or give one to a crystal that really has none."], "structure": {"cell": {"a": 8.143, "c": 5.157}, "sites": [["Sr", "4e", 0.1665, 0.6665, 0.4938], ["Mn", "2a", 0, 0, 0], ["Si", "4e", 0.3633, 0.8633, 0.0616], ["O", "2c", 0, 0.5, 0.8336], ["O", "4e", 0.3601, 0.8601, 0.7511], ["O", "8f", 0.0784, 0.196, 0.7915]], "relaxed_in": "r²SCAN+U (U = 1.7 eV on Mn)", "starting_structure": "a measured one from the Crystallography Open Database"}, "values": {"static_permittivity": 8.8, "electronic_permittivity": 2.75, "ionic_permittivity": 6.06, "refractive_index": 1.66, "principal_refractive_indices": [1.646, 1.664, 1.664], "birefringence": 0.019, "reflectance_below_the_gap": 0.061, "electronic_polarisability_Å3_per_formula_unit": 15.0, "static_permittivity_tensor": [[9.75, 0, 0], [0, 9.75, 0], [0, 0, 6.91]], "electronic_permittivity_tensor": [[2.77, 0, 0], [0, 2.77, 0], [0, 0, 2.71]], "born_charges_e": [{"site": "Sr", "mean": 2.47, "tensor": [[2.42, 0.21, -0.13], [0.21, 2.42, -0.13], [-0.1, -0.1, 2.57]]}, {"site": "Mn", "mean": 2.05, "tensor": [[2.31, 0.01, 0], [-0.01, 2.31, 0], [0, 0, 1.53]]}, {"site": "Si", "mean": 2.9, "tensor": [[2.92, 0.01, -0.01], [0.01, 2.92, -0.01], [0, 0, 2.85]]}, {"site": "O1", "mean": -1.94, "tensor": [[-2.15, 0.8, 0], [0.8, -2.15, 0], [0, 0, -1.53]]}, {"site": "O2", "mean": -1.77, "tensor": [[-1.55, -0.07, -0.05], [-0.07, -1.55, -0.05], [-0.01, -0.01, -2.21]]}, {"site": "O3", "mean": -1.82, "tensor": [[-1.66, -0.26, 0.07], [-0.31, -2.21, -0.07], [0.06, 0.01, -1.61]]}], "infrared_active_frequencies_cm-1": [77, 109, 130, 134, 143, 164, 170, 183, 198, 225, 243, 268, 304, 326, 351, 432, 457, 471, 526, 562, 582, 660, 831, 897, 904, 971, 995, 1013], "permittivity_that_each_adds": [0.42, 0.61, 1.41, 0.22, 0.47, 0.15, 0.03, 0.06, 0.61, 0.64, 0.01, 0.18, 0.03, 0.07, 0.0, 0.42, 0.02, 0.16, 0.0, 0.0, 0.09, 0.01, 0.09, 0.01, 0.18, 0.03, 0.12, 0.02], "other_optical_frequencies_cm-1": [72, 92, 102, 119, 145, 151, 168, 191, 226, 241, 256, 304, 413, 439, 445, 461, 463, 585, 646, 898, 899, 975, 996], "highest_polar_longitudinal_frequency_cm-1": 1068}, "measured": ["Measured: static permittivity 8.8 (polycrystal, microwave measurement)."], "ground_state": {"method": "r²SCAN+U", "program": "dft", "energy_above_hull_meV_per_atom": 0, "magnetic_order": "antiferromagnetic"}, "notes_on_the_results": {"notes": ["Of the 6.06 that the ions add to the mean permittivity, 1.41 comes from the vibration at 130 cm⁻¹ (kinetic energy 66% Sr and 22% O), 0.64 from that at 225 cm⁻¹ (48% Sr, 31% O and 14% Si) and 0.61 from that at 198 cm⁻¹ (52% Sr and 41% O). The lowest vibration that adds 0.1 or more is at 77 cm⁻¹ (51% Sr, 31% O and 10% Mn), and adds 0.42. The polar vibrations' mean frequency, weighted by what each adds and taken over inverse squares, is 146 cm⁻¹.", "The lowest optical vibration's kinetic energy is 83% Sr, and the highest one's 76% O and 24% Si.", "For comparison, the crystal was relaxed again and calculated wholly in PBEsol, with a U of 3.9 eV on Mn. Its volume there is 0.8% smaller. That gives a mean electronic permittivity of 3.04 and a static one of 9.81, with the lowest vibration at 70 cm⁻¹. That relaxation, and any run in PBEsol with phonons or Berry phases, count in this record's times, but not in its values."]}, "run_times": {"this_property": ["r²SCAN+U finite-difference Γ-point phonons with their ground state (24 atoms, 24 k-points, spin-polarised): 45 min on 4 vCPUs (AMD EPYC 9R45).", "r²SCAN+U single point with Berry-phase polarisation, 20 runs (24 atoms, 45 k-points, spin-polarised): 2.1 to 6.3 min each on 4 vCPUs, summing to 76 min.", "r²SCAN+U single point with Berry-phase polarisation, 4 runs (24 atoms, 45 k-points, spin-polarised): 36 to 70 s each on 16 vCPUs (AMD EPYC), summing to 3.5 min.", "HSE06 single point (24 atoms, 8 k-points, spin-polarised): 32 s on 16 vCPUs (AMD EPYC).", "HSE06 DFPT permittivity and Born charges with their ground state (24 atoms, 8 k-points, spin-polarised): 6.2 min on 16 vCPUs (Intel Xeon).", "PBEsol+U single point, 2 runs (24 atoms, spin-polarised): 12 s (24 k-points) and 31 s (128 k-points) on 4 vCPUs (AMD EPYC 9R45).", "PBEsol+U relaxation (24 atoms, 24 k-points, spin-polarised, 6 steps): 34 s on 4 vCPUs (Intel Xeon 6975P-C).", "PBEsol+U single point with band energies (24 atoms, 128 k-points, bands at 42 k-points, spin-polarised): 98 s on 4 vCPUs (Intel Xeon 6975P-C).", "PBEsol+U single point with band energies (24 atoms, 128 k-points, bands at 6 k-points, spin-polarised): 14 s on 16 vCPUs (AMD EPYC).", "PBEsol+U DFPT Γ-point phonons, permittivity and Born charges with their ground state (24 atoms, 24 k-points, 96-point k-mesh for the field's response in a reduced basis, spin-polarised): 9.4 min on 16 vCPUs (AMD EPYC).", "Together these used 14 vCPU-hours."]}}